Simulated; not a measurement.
{"formula": "Ca2YNi6Zn9", "space_group": "P6/mmm", "property": "electric field gradients and quadrupole couplings", "method": {"name": "r²SCAN", "program": "our DFT code", "known_error": "In our tests on 74 crystals, 83 quadrupole couplings of various elements lay typically 10% from the measured ones, and within 25% four times in five, though small ones can be far off."}, "notes": ["The gradients are for atoms at rest. Vzz is the tensor's principal value of largest size. A coupling is the size of eQVzz/h, for the isotope's tabulated quadrupole moment Q (Stone, IAEA, INDC(NDS)-0833, 2021). A site's number counts its element's sites in the structure's order.", "The gradient at Ni is less sure than the known error says. In our repeats of gradients over 0.3 × 10²¹ V/m² that passed our other checks, our DFT code's and VASP's sizes differed by over a quarter at 17 of 48 sites of Ni and 12 of 44 of Ir, against 4% of all others."], "caution": "Some of these results are doubtful; see the notes after them.", "structure": {"cell": {"a": 8.814, "c": 4.106}, "sites": [["Ca", "2c", "1/3", "2/3", 0], ["Y", "1b", 0, 0, 0.5], ["Ni", "6m", 0.1802, 0.3604, 0.5], ["Zn", "3g", 0.5, 0, 0.5], ["Zn", "6j", 0.2899, 0, 0]], "relaxed_in": "r²SCAN", "starting_structure": "a guess, made by putting other elements into another crystal's structure, and relaxing or resizing it with learned potentials"}, "values": {"sites": {"Ca": {"Vzz_1e21_V_per_m2": -1.51, "asymmetry": 0.0, "isotope": "43Ca", "quadrupole_coupling_size_MHz": 1.49, "highest_NQR_line_MHz": 0.319}, "Y": {"Vzz_1e21_V_per_m2": 9.27, "asymmetry": 0.0}, "Ni": {"Vzz_1e21_V_per_m2": 3.09, "asymmetry": 0.14, "isotope": "61Ni", "quadrupole_coupling_size_MHz": 12.1, "highest_NQR_line_MHz": 6.07}, "Zn1": {"Vzz_1e21_V_per_m2": 6.59, "asymmetry": 0.85, "Vzz_axis": "along c", "isotope": "67Zn", "quadrupole_coupling_size_MHz": 19.4, "highest_NQR_line_MHz": 5.26}, "Zn2": {"Vzz_1e21_V_per_m2": 8.12, "asymmetry": 0.47, "Vzz_axis": "at right angles to c", "isotope": "67Zn", "quadrupole_coupling_size_MHz": 23.9, "highest_NQR_line_MHz": 6.91}}}, "ground_state": {"method": "r²SCAN", "program": "our DFT code", "energy_above_hull_meV_per_atom": 0, "magnetic_order": "none"}, "notes_on_the_results": {"notes": ["At Ca, Y and Ni, a coarser mesh of k-points may change the gradient by up to a quarter, or by 0.04 × 10²¹ V/m² where it is small.", "Where the asymmetry is near 1, Vzz's sign and axis say little."]}, "run_times": {"this_property": ["Our DFT code, r²SCAN single point with electric field gradients (18 atoms, 1,024 k-points): 25 s on 16 vCPUs (AMD EPYC).", "Our DFT code, r²SCAN single point with electric field gradients (18 atoms, 432 k-points): 46 s on 4 vCPUs (AMD EPYC).", "Together these used 9.7 vCPU-minutes."]}}